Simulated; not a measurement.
{"formula": "CuAlSe2", "space_group": "I-42d", "property": "point defect", "of": {"defect": "Al on Se's site"}, "method": {"name": "HSE06 supercell at one k-point, with the atoms held where r²SCAN left them after a search in PBEsol, and corrected for its size", "program": "VASP 6.6.1, with our DFT code for the band gap and the permittivities, and pydefect 0.10.1 for the correction", "known_error": "This sort of defect wasn't checked systematically, but donors' levels deeper than 0.1 eV were 0.3 eV from measured ones on average, and anion vacancies' 0.5 eV."}, "notes": ["Charges from +3 to −3 were calculated, in a supercell of 48 atoms whose images lie 10.4 Å apart. There, at one k-point, VASP relaxed 21 defect structures with PBEsol, and then, with r²SCAN, the best at each charge that the defect held. A relaxation stops, often at its first step in the second functional, once it is predicted to gain under 4 meV more in the first or 8 meV in the second, and that gain is counted. One that runs out of steps may have up to 50 meV left. The size correction (after Kumagai and Oba) uses a static permittivity of 8.8 to 9.0 by axis.", "Only the nearest neighbours are listed, so longer bonds may be left out.", "The remaining notes are on the crystal's structure and ground state.", "r²SCAN puts Cu's and Ag's filled d levels too high, so such a compound's gap is typically 0.6 to 1.1 eV too narrow, and can close."], "caution": "Some of these results are doubtful; see the notes after them.", "structure": {"cell": {"a": 5.595, "c": 11.046}, "sites": [["Cu", "4a", 0, 0, 0], ["Al", "4b", 0, 0, 0.5], ["Se", "8d", 0.2526, 0.25, 0.125]], "relaxed_in": "r²SCAN", "starting_structure": "a measured one from the Crystallography Open Database"}, "values": {"host_band_gap_eV": 2.28, "stable_charges": [1, 0, -1], "transition_levels": [{"charges": "+1/0", "above_valence_band_eV": 0.99, "below_conduction_band_eV": 1.29}, {"charges": "0/-1", "above_valence_band_eV": 1.79, "below_conduction_band_eV": 0.49}]}, "ground_state": {"method": "r²SCAN", "program": "our DFT code", "energy_above_hull_meV_per_atom": 0, "magnetic_order": "none"}, "notes_on_the_results": {"notes": ["VASP then ran HSE06 on seven of the defect's structures and on the perfect cell, with the atoms held. Those are the states that were stable in r²SCAN or might become so, and the hybrid hasn't tested any other charge. The valence-band top is the perfect cell's highest level, moved by r²SCAN's step from its k-point to the true top, and the gap of 2.3 eV is HSE06's by our DFT code.", "As the Fermi level rises through the gap, the defect's charge goes from +1 to 0, then −1. (+1/0) lies 0.99 eV above the valence-band top and 1.29 eV below the conduction-band bottom. (0/−1) lies 1.79 eV above the valence-band top and 0.49 eV below the conduction-band bottom.", "Counting from the valence-band top, the study from r²SCAN's energies, in the same gap, has (+1/0) at 1.09 eV; (0/−1) at 1.84 eV.", "At a charge of −1, it has 2 Cu at 2.36 to 2.53 Å and 2 Al at 2.49 Å, where Se had 2 Al at 2.40 Å and 2 Cu at 2.42 Å, and lies 0.3 Å off the site. At a charge of 0, with one unpaired electron and 45% of the atoms' spin on one Al and one Cu, it has 2 Cu at 2.46 to 2.61 Å and 2 Al at 2.53 Å, where Se had 2 Al at 2.40 Å and 2 Cu at 2.42 Å, and lies 0.3 Å off the site. At a charge of +1, it has 2 Al at 2.57 Å and 2 Cu at 2.60 Å, where Se had 2 Al at 2.40 Å and 2 Cu at 2.42 Å, and lies 0.3 Å off the site.", "Not every starting structure settled in the search for a distortion that traps a hole at a charge of −1, so a lower state at a charge of 0 may have been missed."]}, "run_times": {"this_property": ["Our DFT code, r²SCAN single point (8 atoms, 75 k-points): 9 s on 4 vCPUs (Intel Xeon).", "Our DFT code, HSE06 single point with band energies (8 atoms, 75 k-points, bands at 1 k-point): 74 s on 16 vCPUs (Intel Xeon).", "Our DFT code, r²SCAN single point with band energies (8 atoms, 147 k-points, bands at 4 k-points): 14 s on 4 vCPUs (Intel Xeon).", "Our DFT code, r²SCAN DFPT Γ-point phonons, permittivity and Born charges with their ground state (8 atoms, 5×5×5 k-mesh, 6×6×6 k-mesh for the field's response in a reduced basis): 4.8 min on 16 vCPUs (Intel Xeon).", "pydefect, finite-size charge corrections, 35 runs: 2 to 3 s each on 4 vCPUs, summing to 90 s.", "Its runs, timed or not, include those on the perfect crystal, and the semilocal search for the defect's structures."]}}